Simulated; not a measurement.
{"formula": "AgZnGa6", "space_group": "C2/m", "property": "orbital make-up of the electronic states", "method": {"name": "r²SCAN, with Löwdin's projections of the states", "program": "our DFT code", "known_error": "In our tests on 61 crystals, our DFT code and VASP agreed within 0.05 eV on a centre and 1 point on a share nine times in ten, but another choice of orbitals often changes a share by 10 to 60% of itself, and typically moves a centre by 0.1 eV, or by 0.3 for an early metal's d and 0.7 for a metal's p."}, "notes": ["Our DFT code projects the states on free atoms' orbitals, made orthogonal by Löwdin's method, and our own script averages over energy, so counts and shares are approximate.", "A shell's centre is the mean energy of the middle 80% of its filled states, over all its element's atoms, and its marks are the means around their 10% and 90% points. Its count includes its share of the bonds, so a formally empty shell has one too.", "In our tests against measurement (in arXiv:1505.05245 and arXiv:2007.11150), r²SCAN put the d states of Zn and Cd 1.6 to 3.2 eV too high.", "Energies are from the Fermi level, and states are counted down to −12 eV, or −17 for Zn 3d, Ga 4s and Ga 4p. A shell may have gaps between its marks, so its centre is a mean and needn't be a level. Weight in a distant band can pull a mark far out, and the centre too.", "Densities of states are of both spins, and are converged to about 5%, except beside narrow peaks and in dips. Those at the Fermi level are averaged over about 0.1 eV, so beside a steep edge they take in its tail.", "The rest of the states lies in shells that aren't named, such as most elements' outer s, or in no orbital, as between the atoms. Most metals' empty p shells aren't projected on, so their neighbours' counts and shares take in part of that weight."], "structure": {"cell": {"a": 11.098, "b": 4.42, "c": 6.886, "beta": 120.32}, "sites": [["Ag", "2a", 0, 0, 0], ["Zn", "2d", 0, 0.5, 0.5], ["Ga", "4i", 0.1158, 0, 0.4737], ["Ga", "4i", 0.28, 0, 0.1197], ["Ga", "4i", 0.377, 0, 0.7697]], "relaxed_in": "r²SCAN", "starting_structure": "a calculated one from the Alexandria database"}, "values": {"filled_shells": {"Ag 4d": {"electrons_per_atom": 9.7, "centre_eV": -5.58, "lower_mark_eV": -6.6, "upper_mark_eV": -4.4}, "Zn 3d": {"electrons_per_atom": 9.9, "centre_eV": -7.87, "lower_mark_eV": -8.2, "upper_mark_eV": -7.5}, "Ga 4s": {"electrons_per_atom": 1.3, "centre_eV": -5.87, "lower_mark_eV": -9.7, "upper_mark_eV": -1.5}, "Ga 4p": {"electrons_per_atom": 2.0, "centre_eV": -3.77, "lower_mark_eV": -8.6, "upper_mark_eV": -0.6}}, "states_at_the_fermi_level_per_eV_per_atom": 0.31, "mean_states_per_eV_per_atom_in_ranges_from_the_fermi_level": {"−1.5 to 0 eV": 0.35, "−0.3 to 0 eV": 0.33, "0 to 0.3 eV": 0.31, "0 to 1.5 eV": 0.33}, "shares_at_the_fermi_level_percent": {"Ga 4p": 71, "Ga 4s": 18, "Ag 4d": 2, "Zn 3d": 1, "the rest": 8}, "states_at_the_fermi_level_per_eV_per_atom_of_its_element": {"Ag 4d": 0.058, "Zn 3d": 0.014, "Ga 4s": 0.076, "Ga 4p": 0.3}}, "ground_state": {"method": "r²SCAN", "program": "our DFT code", "energy_above_hull_meV_per_atom": 103, "magnetic_order": "none"}, "notes_on_the_results": {"notes": ["Within 1.5 eV of the Fermi level the density of states, per eV and atom and averaged over about 0.1 eV, is highest (0.38) at the lower end of that range. Within 1.5 eV of the Fermi level it is lowest (0.30) at +0.30 eV."]}, "run_times": {"this_property": ["Our DFT code, r²SCAN single point with density of states (8 atoms, 9×9×9 k-mesh, 16×16×16 k-mesh for the density of states): 53 s on 16 vCPUs (AMD EPYC)."]}}